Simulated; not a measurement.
{"formula": "MgMnGa", "space_group": "P2_1/m", "property": "altermagnetism and spin splitting", "method": {"name": "r²SCAN", "program": "dft", "known_error": "Its classing of a given order agreed with a second analysis for all 137 antiferromagnets in our tests, so it is as sure as the calculated order and structure."}, "notes": ["These values belong to the calculated collinear order, which may well not be the real one, and another order would have others.", "In the calculated order, spins are opposed in all of the Mn–Mn pairs at 2.68 Å and in none at 2.83 Å. The real crystal's pattern can be another.", "The remaining notes are on the crystal's structure and ground state.", "r²SCAN can give a metal moments that are too large, or that the real one lacks, and can choose the wrong order.", "r²SCAN's large moments on Mn made several metals' volumes over 5% too large in our tests."], "caution": "The crystal's structure or ground state is in some doubt; see the notes after the results.", "structure": {"cell": {"a": 3.211, "b": 4.326, "c": 7.42, "beta": 91.08}, "sites": [["Mg", "2e", 0.2478, 0.25, 0.1263], ["Mn", "2e", 0.7277, 0.25, 0.4617], ["Ga", "2e", 0.2331, 0.25, 0.7458]], "relaxed_in": "r²SCAN", "starting_structure": "a calculated one from the Alexandria database"}, "values": {"is_altermagnet": false, "largest_spin_moment_within_a_sphere_μB": 3.75}, "ground_state": {"method": "r²SCAN", "program": "dft", "energy_above_hull_meV_per_atom": 24, "magnetic_order": "antiferromagnetic"}, "notes_on_the_results": {"notes": ["It isn't an altermagnet, since a translation takes one spin's atoms to the other's, which makes the two spins' bands the same at every k-point. None of the orders that were searched is one.", "The remaining notes are on the crystal's structure and ground state.", "The crystal's relaxation began in space group P4/nmm with 6 atoms in the primitive cell, and didn't keep that symmetry.", "The crystal lies 24 meV per atom above another structure of this formula, one from our own calculations in space group Imma.", "The pattern of the opposed spins is in doubt, since the order that was lowest in rougher runs seems to lack a change of structure by which the ground state gained.", "Against the structure on which the magnetic orders were first compared, the lowest one's relaxation strains the crystal by up to 17.2% and shifts atoms by up to 0.30 Å."]}}